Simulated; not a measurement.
{"formula": "Mg2NiAu", "space_group": "P4/mmm", "property": "electric field gradients and quadrupole couplings", "method": {"name": "r²SCAN", "program": "our DFT code", "known_error": "These runs use's own PAW data, which differ from the ground state's."}, "notes": ["The gradients are for atoms at rest. Vzz is the tensor's principal value of largest size. A coupling is the size of eQVzz/h, for the isotope's tabulated quadrupole moment Q (Stone, IAEA, INDC(NDS)-0833, 2021).", "Spin–orbit coupling is left out, which can move the gradients at and beside Au. In our tests it moved some heavy elements' by next to nothing, and Bi's in Bi₂Se₃ by over half."], "caution": "Some of these results are doubtful; see the notes after them.", "values": {"sites": {"Mg": {"Vzz_1e21_V_per_m2": 0.11, "asymmetry": 0.4, "isotope": "25Mg", "quadrupole_coupling_size_MHz": 0.531, "highest_NQR_line_MHz": 0.155}, "Ni": {"Vzz_1e21_V_per_m2": -0.61, "asymmetry": 0.0, "isotope": "61Ni", "quadrupole_coupling_size_MHz": 2.41, "highest_NQR_line_MHz": 1.2}, "Au": {"Vzz_1e21_V_per_m2": 15.2, "asymmetry": 0.0, "Vzz_axis": "along c", "isotope": "197Au", "quadrupole_coupling_size_MHz": 201, "highest_NQR_line_MHz": 101}}}, "structure": {"cell": {"a": 4.305, "c": 3.376}, "sites": [["Mg", "2e", 0, 0.5, 0.5], ["Ni", "1a", 0, 0, 0], ["Au", "1c", 0.5, 0.5, 0]], "relaxed_in": "r²SCAN", "starting_structure": "a calculated one from the Alexandria database"}, "ground_state": {"method": "r²SCAN", "program": "our DFT code", "energy_above_hull_meV_per_atom": 87, "magnetic_order": "none"}, "notes_on_the_results": {"notes": ["By Löwdin's projections in our DFT code, Au's d orbitals hold 9.81 electrons, and dxy + dx²−y² − (dxz + dyz)/2 − dz² is −0.01, with z along the axis of Vzz. These counts move charge from anions to cations, so they compare only between sites with like neighbours, and to about 0.03 electron. A positive imbalance makes Vzz more positive, but uneven p orbitals, which aren't counted, often outweigh it.", "The gradient at Au is less sure than the known error says. Those of linear gold(I) were 11 to 38% too small, and those of square-planar gold(III) up to 1.9 mm/s off, most of all where the measured one is near zero.", "The gradient at Ni is less sure than the known error says. In our repeats of gradients over 0.3 × 10²¹ V/m² that passed our other checks, our DFT code's and VASP's sizes differed by over a quarter at 17 of 48 sites of Ni, against 4% of the sites of most other elements.", "At Mg and Ni, a coarser mesh of k-points may change the gradient by up to a quarter, or by 0.04 × 10²¹ V/m² where it is small."]}, "run_times": {"this_property": ["Our DFT code, r²SCAN single point with electric field gradients (4 atoms, 15,548 k-points): 1.8 min on 4 vCPUs (Intel Xeon).", "Our DFT code, r²SCAN single point with electric field gradients on a coarser k-mesh as a check (4 atoms, 6,300 k-points): 47 s on 4 vCPUs (Intel Xeon).", "Our DFT code, r²SCAN single point (4 atoms, 3,380 k-points): 30 s on 4 vCPUs (Intel Xeon).", "Together these used 12 vCPU-minutes."]}}